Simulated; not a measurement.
{"formula": "Tb3ReB7", "space_group": "Cmcm", "property": "Bader charges", "method": {"name": "r²SCAN, with Bader's analysis of the density", "program": "our DFT code", "known_error": "In our tests on ten compounds of lanthanides with 4f in the core, our DFT code's charge on the lanthanide was 0.03 to 0.08 e higher than VASP's, and no other element's differed by more."}, "notes": ["Sites are numbered by element in the order of the structure's list, and are given only where an element's atoms differ by 0.05 e or more.", "A Bader charge is not an oxidation state: in a salt it's usually smaller, and in an alloy it also counts how the atoms share the space.", "Our own script averages the atoms' charges, and gives any maximum of the density on a bond between two like atoms of a non-metal or metalloid to those atoms.", "Electrons between the atoms, as in an electride, count as an atom's unless the density has a maximum there.", "The values leave out spin–orbit coupling.", "The remaining notes are on the crystal's structure and ground state.", "Tb is calculated as trivalent, with its 4f electrons held in the core, so their moment and levels are left out. Its PAW file is pslibrary's, regenerated with an added f projector that was set by agreement with VASP.", "The ground state's values with spin–orbit coupling are our DFT code's without it, plus the changes that VASP finds in r²SCAN, since our DFT code can't add it with our PAW files that hold 4f electrons in the core."], "structure": {"cell": {"a": 3.551, "b": 15.856, "c": 9.37}, "sites": [["Tb", "4c", 0, 0.2417, 0.25], ["Tb", "8f", 0, 0.1046, 0.5602], ["Re", "4c", 0, 0.0535, 0.25], ["B", "4c", 0, 0.4587, 0.25], ["B", "8f", 0, 0.2733, 0.5336], ["B", "8f", 0, 0.3684, 0.6509], ["B", "8f", 0, 0.4788, 0.5964]], "relaxed_in": "r²SCAN", "starting_structure": "a calculated one from the Materials Project"}, "values": {"mean_charges_e": {"Tb": 1.54, "Re": 0.3, "B": -0.7}, "charges_of_unlike_sites_e": {"B1": -0.95, "B2": -0.83, "B3": -0.57, "B4": -0.58}, "mean_basin_volumes_Å3": {"Tb": 15.2, "Re": 14.8, "B": 10.2}}, "ground_state": {"method": "r²SCAN", "program": "our DFT code", "energy_above_hull_meV_per_atom": 0, "magnetic_order_without_4f_moments": "none"}, "run_times": {"this_property": ["Our DFT code, r²SCAN single point with Bader charges (22 atoms, 432 k-points): 30 s on 16 vCPUs (AMD EPYC)."]}}